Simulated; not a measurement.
{"formula": "Mg2Sn", "space_group": "Fm-3m", "property": "point defect", "of": {"defect": "Co on Mg's site"}, "method": {"name": "HSE06 supercell at one k-point, with the atoms held where r²SCAN left them after a search in PBEsol, and corrected for its size", "program": "VASP 6.6.1, with our DFT code for the band gap and the permittivities, our DFT code for the step to the valence-band top, and pydefect 0.10.1 for the correction", "known_error": "Twelve levels of V to Ni in five semiconductors, none an oxide or halide, lay 0.2 eV too near the valence band on average and up to 0.75. Any check of this hybrid's levels against measurement, here or in the notes, used r²SCAN's step from the supercell's highest filled level to the valence-band top. None was repeated with the hybrid's own step, which is used here. That step is calculated in our DFT code, and is taken to be the same in VASP."}, "notes": ["Where Co has a partly filled d or f shell, its levels are less sure, since its structures and spins come from semilocal functionals, and a hybrid too can misplace such a shell.", "Only the nearest neighbours are listed, so longer bonds may be left out.", "The values leave out spin–orbit coupling.", "The remaining notes are on the crystal's structure and ground state.", "With spin–orbit coupling a gap in r²SCAN is usually too narrow, so it needn't be nearer the real one than the gap without."], "caution": "Some of these results are doubtful; see the notes after them.", "values": {"host_band_gap_eV": 0.2, "stable_charges": [0, -1], "further_charges_may_be_stable": true, "transition_levels": [{"charges": "0/-1", "above_valence_band_eV": null, "below_conduction_band_eV": null}]}, "structure": {"cell": {"a": 6.76}, "sites": [["Mg", "8c", 0.25, 0.25, 0.25], ["Sn", "4a", 0, 0, 0]], "relaxed_in": "r²SCAN", "starting_structure": "a measured one from the Crystallography Open Database"}, "ground_state": {"method": "r²SCAN", "program": "our DFT code", "energy_above_hull_meV_per_atom": 0, "magnetic_order": "none"}, "notes_on_the_results": {"notes": ["Charges from +3 to −1 were calculated, in a supercell of 48 atoms whose images lie 11.7 Å apart. There, at one mean-value k-point, away from Γ, VASP relaxed 26 defect structures with PBEsol, and then, with r²SCAN, the best at each charge that the defect held. A relaxation stops, often at its first step in the second functional, once it is predicted to gain under 4 meV more in the first or 8 meV in the second, and that gain is counted. One that runs out of steps may have up to 50 meV left. The size correction (after Kumagai and Oba) uses a static permittivity of 22.", "VASP then ran HSE06 on three of the defect's structures and on the perfect cell, with the atoms held. Those are the states that were stable in r²SCAN or might become so, with any other spin that lay lowest in PBEsol but that neither of the two could hold, and the hybrid hasn't tested any other charge. The valence-band top is the perfect cell's highest level, moved by HSE06's own step from its k-point to the true top, and the gap of 0.2 eV is HSE06's by our DFT code. The step from the perfect cell's highest filled level to the valence-band top is 0.58 eV, by two HSE06 runs in our DFT code on r²SCAN's structures: the perfect supercell at its one k-point, and the crystal's own cell on a k-mesh. Having only one k-point shifts that level, usually downwards through the exact exchange, and counting the step from it cancels that error.", "As the Fermi level rises through the gap, the defect's charge goes from 0 to −1. (0/−1) isn't settled: at a charge of 0, a further hole may well be held like the one before it, but this method can't show by how much. It isn't known whether the defect can turn positive.", "Counting from the valence-band top, the study from r²SCAN's energies, in the same gap, has (0/−1) not settled.", "At a charge of −1, with two unpaired electrons and 98% of the atoms' spin on one Co, it has 4 Sn at 2.83 to 2.93 Å and 6 Mg at 3.28 to 3.33 Å, where Mg had 4 Sn at 2.93 Å and 6 Mg at 3.38 Å.", "In HSE06 some of the charge is in a band at a charge of +3, so that state is left out.", "These further numbers aren't settled. By HSE06's own states, at +3, 0 and −1, (0/−1) lies 0.02 eV inside the valence band.", "The remaining notes are on the crystal's structure and ground state.", "In r²SCAN, a gap as narrow as this crystal's is often half the real one, or less."]}, "run_times": {"this_property": ["Our DFT code, r²SCAN single point (3 atoms, 5×5×5 k-mesh): 3 s on 4 vCPUs (Intel Xeon 6975P-C).", "Our DFT code, HSE06 single point with band energies (3 atoms, 6×6×6 k-mesh, bands at 2 k-points): 15 s on 16 vCPUs (Intel Xeon).", "Our DFT code, r²SCAN single point with band energies (3 atoms, 6×6×6 k-mesh, bands at 4 k-points): 3 s on 4 vCPUs (AMD EPYC).", "Our DFT code, r²SCAN DFPT Γ-point phonons, permittivity and Born charges with their ground state (3 atoms, 6×6×6 k-mesh, 9×9×9 k-mesh for the density and further k-points of its own for the field's response): 38 s on 4 vCPUs (AMD EPYC).", "pydefect, finite-size charge corrections, 30 runs: 1 to 5 s each on 4 vCPUs (AMD EPYC), summing to 76 s.", "Our DFT code, HSE06 single point of the perfect supercell for the step to the valence-band top (48 atoms, 1 k-point): 18 s on 16 vCPUs (Intel Xeon).", "Our DFT code, HSE06 single point with band edges for the step to the valence-band top (3 atoms, 392 k-points): 9 s on 16 vCPUs (Intel Xeon).", "Its runs, timed or not, include those on the perfect crystal, and the semilocal search for the defect's structures."]}}